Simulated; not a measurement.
{"formula": "Ba3InRuIrO9", "space_group": "P6_3mc", "property": "effective masses", "method": {"name": "r²SCAN without spin–orbit coupling or phonons, as the bare bands' conductivity masses, averaged over each edge's carriers at 300 K", "program": "The DFT code and BoltzTraP2 26.3.1", "known_error": "We have no test on magnets or on bands as narrow as its electrons' and holes', whose masses depend strongly on the functional, and whose real carriers often hop as small polarons."}, "notes": ["A carrier's mass is the harmonic mean over directions.", "The distance to the next band is the least at one k-point, among the states within 0.1 eV of the edge.", "The masses are averaged over magnetic domains.", "Spin–orbit coupling on its heavy atoms can change the masses markedly.", "The moments are held in their order, which a real crystal may have lost at 300 K. Another order, even of nearly the same energy, can halve or double a heavy mass.", "The remaining notes are on the crystal's structure and ground state.", "The magnetic orders were compared without spin–orbit coupling, which is strong on Ru, and can change which is lowest.", "r²SCAN can choose the wrong magnetic order, or give one to a crystal that really has none."], "caution": "Some of these results are doubtful; see the notes after them.", "structure": {"cell": {"a": 5.83, "c": 14.35}, "sites": [["Ba", "2a", 0, 0, 0], ["Ba", "2b", "1/3", "2/3", 0.1581], ["Ba", "2b", "1/3", "2/3", 0.8347], ["In", "2a", 0, 0, 0.2486], ["Ru", "2b", "1/3", "2/3", 0.4106], ["Ir", "2b", "1/3", "2/3", 0.5851], ["O", "6c", 0.1737, 0.8263, 0.3353], ["O", "6c", 0.1735, 0.8265, 0.6658], ["O", "6c", 0.4892, 0.5108, 0.4965]], "relaxed_in": "r²SCAN", "starting_structure": "a calculated one from the Materials Project"}, "values": {"electron_mass_mₑ": 27, "electron_masses_by_direction_mₑ": {"in the ab plane": 23, "along c": 41}, "electron_density_of_states_mass_mₑ": 13, "effective_density_of_conduction_states_at_300_K_per_cm3": 1.2e+21, "distance_to_the_next_conduction_band_of_its_spin_eV": 0.0, "hole_mass_mₑ": 8.0, "hole_masses_by_direction_mₑ": {"in the ab plane": 6.0, "along c": 26}, "hole_density_of_states_mass_mₑ": 10, "effective_density_of_valence_states_at_300_K_per_cm3": 8.4e+20, "distance_to_the_next_valence_band_of_its_spin_eV": 0.0}, "ground_state": {"method": "r²SCAN", "program": "dft", "energy_above_hull_meV_per_atom": 10, "magnetic_order": "antiferromagnetic"}, "notes_on_the_results": {"notes": ["Two bands of one spin meet at the valence top.", "HSE06 puts a band edge in another valley, so the masses may differ from these.", "The gap of these bands, 0.37 eV, is well under HSE06's, 1.45, but HSE06 can overstate the gaps of such compounds, so either may be the nearer.", "The real crystal may be a metal, without these band edges.", "The magnetic cell is twice as large as the crystal's primitive cell. That folds the bands, so the next band can be the same one, brought from another wavevector.", "The remaining notes are on the crystal's structure and ground state.", "The ground state's band edges weren't searched for again with spin–orbit coupling, so its gap with that may be too wide.", "Without a U, the gap in r²SCAN of a compound with moments on an open d shell can be several times too narrow."]}, "run_times": {"this_property": ["r²SCAN single point with band energies, 7 runs (60 atoms, 72 k-points, spin-polarised): from 2.0 min (bands at 18 k-points) to 11 min (bands at 160 k-points) on 16 vCPUs (AMD EPYC), summing to 51 min.", "BoltzTraP2, band interpolation and Boltzmann transport (60 atoms, 32 bands, 156 irreducible k-points): 5 s on 4 vCPUs (AMD EPYC).", "Together these used 14 vCPU-hours."]}}